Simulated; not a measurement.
{"step": "Ir(acac)3* → Ir(acac)2* + acac*", "covered_by": "O*, 10 in the cell, or 5.5 a nm²", "abbreviations": {"acac": "acetylacetonate, C5H7O2"}, "face": "Ir(211)", "about": "Part of a network of reactions for the thermal atomic layer deposition of Ir on itself. The slab was cut from the crystal at rev-vdW-DF2's lattice (a = 3.859 Å), and is 8.5 Å thick, with its lowest 50% of atoms held. It has (111) terraces three atoms wide, between (100) steps. In rev-vdW-DF2's tests of this slab with Cl, CO and an adatom, a finer k-mesh than the energies' moved an energy of adsorption by up to 0.008 eV (0.4%), a wider cell (where the site was the same) by 0.009 eV (0.5%), and more held layers by 0.02 eV (1.2%), where the percentages are of those energies' mean size.", "method": "Plane-wave PAW DFT in our DFT code. rev-vdW-DF2 made the structures and vibrations, from starts that learned potentials proposed, and r²SCAN+rVV10, optB88-vdW and RPBE are single points on those structures. optB88-vdW is close kin to rev-vdW-DF2, so their agreement shows little. RPBE has no dispersion, so it binds large fragments too weakly, to the slab and to each other. A star marks what is adsorbed. Energies are electronic, with no zero-point energy unless they say so. PET-MAD ran with D3 dispersion. The slab is Ir120, with its lowest 60 atoms held, in a cell of 1.82 nm² by 30 Å, with a dipole correction. Its k-mesh is 2×2 shifted for structures and 2×2 shifted for energies, which are extrapolated from a Gaussian smearing of 0.2 eV. Each energy had a search for lower electronic states. rev-vdW-DF2's also tested for a magnet, and the other methods have spin only where it found one. In a bond or a structure the slab's atoms are marked (s) and the layer's (l), and z is from the slab's highest atom under the layer alone. Atoms count as bonded within 1.22 times the sum of their covalent radii plus 0.1 Å, and hollows of different stacking aren't told apart. Wavenumbers are with the slab held still, so by the reduced mass the stretch of a bond to one of its atoms is too low, by up to about half where that atom is much the lighter. The layer is held still too, so the stretch of a heavy atom's bond to one of its light atoms can be several times too low. The layer's copies are spectators, and whatever the equation names is added to them. Every structure has that same count, which stay whole on the slab but are arranged anew, and its energy is taken against the layer alone, as its own search arranged it, which needn't be the lowest way. What is added can squeeze the spectators into the rest of a small cell, which can cost more than on a wide face at this coverage. Only a metal atom that is added, bare or in a complex, may bond to spectators, and not if one of its ligands is their like. Any other bond to one counts as another species, and so as another step. Whether such a layer would form, or last at a process's temperature, isn't tested here. Each reactant and product is at its lowest found, in a cell of its own with the whole layer. But Ir(acac)3* was sought by landing the free molecule, so a lower form may lie behind a barrier. A path may pass through such a form, and the values still count from the given one.", "the_layer_alone_in_rev-vdW-DF2": {"copies_by_their_bonds": {"O to 2 Ir": 9, "O to 3 Ir": 1}}, "search": "The learned potential PET-MAD began 32 scans, tried tops in 96 further arrangements of the spectators, and refined the lowest. Another search began from a low pose of Ir(acac)3* that DFT had relaxed. DFT tried only the lowest few paths, and a lower one may exist. Moves between sites, of the spectators too, are taken to be faster than the step.", "known_errors": ["Against 15 barriers of small molecules on Ru, Rh, Ir and NiAl, derived from measurements (three are those of functionals that match molecular beams, one of them RPBE), the mean absolute error was 0.41 eV (46% of the mean size) in rev-vdW-DF2, 0.50 (55%) in r²SCAN+rVV10, 0.35 (39%) in optB88-vdW and 0.16 (18%) in RPBE. On average rev-vdW-DF2 put the 7 from the gas 0.56 eV (77%) too low, the 5 splittings on the surface 0.29 eV (31%) too low and the 3 recombinations 0.28 eV (22%) too high. In rev-vdW-DF2, 29 differences between them of over 0.2 eV (0.87 on average) were 58% off, and 86% had the right sign. So rev-vdW-DF2 missed our pass mark (0.2 eV and 25%, with differences under 50% off and 85% right in sign). RPBE met it. Trends between faces are barely tested. No measured case had a halogen, a precursor or a large ligand, or was on Mo or a silicide.", "In all 26 whole reactions that were checked against tabulated enthalpies (of metal halides, carbonyls and RuO₄), all four methods put the way from the gaseous precursor to the film too far uphill, by a mean 1.6 to 1.9 eV a molecule (47% to 57% of the mean size). Their spread doesn't show this error, and how it's shared among the steps is unknown.", "That check is of clean faces. Among spectators only two values were checked, water's binding among O on Ru and CO's barrier to burning among O on Rh (with 0.44 of a layer, against the measured 0.5), and the mean absolute error was 0.18 eV (20% of the mean size) in rev-vdW-DF2, 0.33 (37%) in r²SCAN+rVV10, 0.18 (21%) in optB88-vdW and 0.27 (30%) in RPBE. These are too few for a pass.", "A lower arrangement may exist. A fragment that is no step's reactant has seldom had such a start.", "Of 161 random states and tops on covered faces, a search twice as long from another seed found one lower by over 0.1 eV for 29 (18%), by 1.12 eV at most, and only a higher one for 25. It found one for 1 of the 2 that had none.", "In 14 random cases with no spin in the narrower cells, VASP's r²SCAN+rVV10 gave the saddles' heights over their two ends within 0.008 eV of this program's on average (1.0% of their mean size), and 0.04 eV at worst."], "outcome": "The top is a saddle that was converged on DFT's forces, with a negative curvature along its mode. DFT relaxations from its two sides gave the structures before and after it. Those could stop at 0.05 eV/Å, so either may be a shelf and no true minimum. It's the highest point of a path of several stages, not all of which DFT followed. The reactants are still whole on both sides of this saddle, so it only changes how they're bound. A further search went on from there towards the products, and its top lies 0.16 eV lower in rev-vdW-DF2.", "top_above_the_reactants_eV": {"covered": {"rev-vdW-DF2": 1.32, "r²SCAN+rVV10": 1.46, "optB88-vdW": 1.31, "RPBE": 1.63, "range": "0.32 eV, 22% of their mean size (0.15 eV without RPBE)"}, "clean": {"rev-vdW-DF2": 1.22, "r²SCAN+rVV10": 1.22, "optB88-vdW": 1.21, "RPBE": 1.51}}, "top_above_the_free_molecule_eV": {"covered": {"rev-vdW-DF2": -0.76, "r²SCAN+rVV10": -1.37, "optB88-vdW": -0.98, "RPBE": 3.03, "range": "4.40 eV, 287% of their mean size (0.61 eV without RPBE)", "signs": "differ, but only by RPBE's"}, "clean": {"rev-vdW-DF2": -2.01, "r²SCAN+rVV10": -2.77, "optB88-vdW": -2.12, "RPBE": 1.17}}, "rise_of_the_top_from_the_clean_face_eV": {"rev-vdW-DF2": 1.25, "r²SCAN+rVV10": 1.4, "optB88-vdW": 1.14, "RPBE": 1.86, "range": "0.72 eV, 51% of their mean size (0.26 eV without RPBE)", "signs": "agree"}, "rates": {"about": "By transition-state theory, at kT/h over the highest in free energy of the top and the two sides, with no tunnelling, diffusion or count of equivalent paths. Where two fragments meet, a constant is per site, and is to be multiplied by both coverages. The adsorbate's atoms vibrate harmonically on a rigid slab, with imaginary modes and those under 50 cm⁻¹ raised to that, which understates the entropy of what is loosely bound. They leave out the layer's own vibrations and the entropy of its arrangements. The products apart have no energy here, so no rise to them is counted.", "°C": [200, 300, 400], "forward": {"rev-vdW-DF2_zero_point_change_to_the_top_eV": -0.05, "rev-vdW-DF2_prefactor_over_the_top_at_300_°C_per_s": "6.2e+12", "log10_rate_constant_per_s": {"rev-vdW-DF2": [-0.8, 1.6, 3.3], "r²SCAN+rVV10": [-2.3, 0.4, 2.3], "optB88-vdW": [-0.7, 1.7, 3.4], "RPBE": [-4.2, -1.2, 0.9], "range": [3.5, 2.9, 2.5], "range_without_RPBE": [1.6, 1.3, 1.1]}}, "from_the_gas": {"about": "Of an ideal gas that is trapped at every collision, and then either leaves or takes this step, on 15 sites a nm². It assumes a free way to where the path begins, which may be a ready hole in the layer, so the real chance may be orders of magnitude lower.", "collisions_per_site_and_s_at_10_Pa": [3600.0, 3300.0, 3100.0], "log10_chance_per_collision_if_the_way_in_is_free": {"rev-vdW-DF2": [-0.7, -2.0, -2.9], "r²SCAN+rVV10": [0.0, 0.0, 0.0], "optB88-vdW": [0.0, -0.3, -1.3], "RPBE": [-41.0, -35.3, -31.3], "range": [41.0, 35.3, 31.3], "range_without_RPBE": [0.7, 2.0, 2.9]}}}, "in_rev-vdW-DF2": {"apart": {"Ir(acac)3*": "C to 1 Ir (×3); O to 1 Ir"}, "along_the_path": {"before": {"eV_against_the_top_on_the_structures_mesh": -1.31, "parting_Ir1–O43_Å": 2.01, "bonded": "C to 1 Ir (×3); O to 1 Ir"}, "top": {"eV_against_the_top_on_the_structures_mesh": 0.0, "parting_Ir1–O43_Å": 2.13, "bonded": "Ir to 1 Ir; C to 1 Ir (×4)"}, "after": {"eV_against_the_top_on_the_structures_mesh": -0.83, "parting_Ir1–O43_Å": 2.11, "bonded": "Ir to 1 Ir; C to 1 Ir (×2)"}}, "at_the_top": {"bonds_to_the_slab_Å": {"Ir1–Ir(s)": [2.79], "C6–Ir(s)": [2.34], "C8–Ir(s)": [2.21], "C20–Ir(s)": [2.22], "C22–Ir(s)": [2.2]}, "own_bonds_Å": {"C2–C6": 1.51, "Ir1–O7": 2.0, "C6–O7": 1.31, "C6–C8": 1.45, "C8–C10": 1.45, "C10–C11": 1.5, "Ir1–O15": 2.02, "C10–O15": 1.26, "C16–C20": 1.51, "Ir1–O21": 1.95, "C20–O21": 1.34, "C20–C22": 1.46, "C22–C24": 1.44, "C24–C25": 1.5, "Ir1–O29": 2.01, "C24–O29": 1.27, "C30–C34": 1.51, "C34–O35": 1.27, "C34–C36": 1.41, "C36–C38": 1.39, "C38–C39": 1.5, "Ir1–O43": 2.13, "C38–O43": 1.29}, "bader_charge_e": 0.43, "bader_charges_e": {"Ir1": 1.49, "C2": 0.03, "C6": 0.63, "O7": -0.97, "C8": -0.12, "C10": 0.81, "C11": 0.01, "O15": -1.02, "C16": 0.04, "C20": 0.54, "O21": -0.93, "C22": -0.13, "C24": 0.79, "C25": 0.01, "O29": -1.03, "C30": 0.01, "C34": 0.78, "O35": -1.04, "C36": -0.04, "C38": 0.72, "C39": 0.02, "O43": -1.02}, "work_function_eV": {"the_layer_alone": 6.59, "with_it": 4.63}, "wavenumbers_cm-1": "109i 17 31 44 55 61 68 74 81 87 99 120 121 125 131 140 143 159 166 182 200 207 216 220 223 237 249 261 265 268 295 299 326 335 365 375 399 400 417 421 457 459 480 496 519 561 592 606 618 626 640 659 683 691 761 837 839 870 895 909 919 922 938 971 983 990 991 994 998 999 1001 1006 1008 1011 1014 1136 1160 1164 1207 1212 1249 1257 1323 1330 1336 1338 1340 1343 1344 1370 1387 1392 1399 1402 1407 1412 1413 1414 1418 1420 1425 1430 1435 1437 1489 1505 1527 1545 2918 2928 2932 2940 2947 2951 2970 2996 3002 3004 3012 3012 3027 3030 3032 3037 3048 3051 3054 3056 3125", "to_the_nearest_spectators_Å": ["H28–O(l) 2.42", "H9–O(l) 2.71", "H18–O(l) 2.84"], "structure_Å": "Ir1 0.00 0.00 2.69; C2 -1.39 -3.98 2.53; H3 -0.97 -4.94 2.20; H4 -1.50 -4.00 3.63; H5 -2.39 -3.85 2.09; C6 -0.50 -2.82 2.17; O7 -1.07 -1.67 2.47; C8 0.92 -3.00 1.99; H9 1.26 -4.04 2.10; C10 1.99 -2.05 2.27; C11 3.38 -2.58 2.37; H12 3.58 -3.33 1.58; H13 4.11 -1.76 2.31; H14 3.50 -3.09 3.34; O15 1.83 -0.82 2.52; C16 1.11 3.93 2.09; H17 0.67 4.89 1.78; H18 2.06 3.78 1.57; H19 1.32 3.96 3.18; C20 0.19 2.76 1.85; O21 0.85 1.60 1.97; C22 -1.24 2.91 2.09; H23 -1.58 3.95 2.23; C24 -2.16 1.95 2.63; C25 -3.59 2.33 2.88; H26 -3.75 2.42 3.97; H27 -4.25 1.53 2.52; H28 -3.85 3.28 2.39; O29 -1.84 0.77 2.99; C30 -0.08 2.99 6.10; H31 -0.62 3.00 7.06; H32 0.97 3.29 6.27; H33 -0.52 3.73 5.42; C34 -0.11 1.63 5.44; O35 0.61 1.51 4.40; C36 -0.86 0.59 6.01; H37 -1.43 0.78 6.91; C38 -0.68 -0.73 5.59; C39 -1.19 -1.88 6.40; H40 -2.02 -2.36 5.86; H41 -0.40 -2.63 6.52; H42 -1.55 -1.56 7.39; O43 -0.04 -1.09 4.52; Ir(s) -0.47 -0.07 -0.05; Ir(s) 0.17 -2.78 -0.07; Ir(s) -0.92 2.67 -0.07; O(l) -3.49 4.91 0.64; O(l) 1.36 -6.58 1.18; O(l) 3.07 6.24 0.59"}}, "notes": ["On the clean face, the reactants are still whole on both sides of the saddle, so it only changes how they're bound.", "The two faces' tops are bound in unlike ways, so their difference includes a change of path.", "In RPBE the reactant lies above the free molecule at this structure, so barriers and rates from that state mean little there."], "doubts": ["The barrier to getting through the layer from the gas has no estimate here, and may be what limits this step."], "run_times": ["a search for a fragment's layers with the learned potential PET-MAD (158 atoms): 4,424 s on 16 vCPUs (AMD EPYC).", "anneals by molecular dynamics, and relaxations with a learned potential, and not DFT (130 atoms): 106 s on one shared H100.", "relaxations with a learned potential, and not DFT (130 atoms): 1 s on one shared H100.", "rev-vdW-DF2 relaxation of a slab in our DFT code, 5 runs (130 atoms): 204 to 519 s each on 16 vCPUs (AMD EPYC, Intel Xeon).", "rev-vdW-DF2 single point on a slab in our DFT code, with a search for lower electronic states, 3 runs (130 atoms): 193 to 606 s each on 16 vCPUs (AMD EPYC, Intel Xeon).", "a search for a fragment's poses with the learned potential PET-MAD (163 atoms): 3,095 s on 16 vCPUs (AMD EPYC).", "a search for a step's saddles with the learned potential PET-MAD, 4 runs (163 to 173 atoms): 4,690 to 7,291 s each on 16 vCPUs (AMD EPYC, Intel Xeon).", "a search for a fragment's poses among spectators with the learned potential PET-MAD (173 atoms): 1,421 s on 16 vCPUs (AMD EPYC).", "rev-vdW-DF2 search for a saddle and its ends in our DFT code, with the learned potential PET-MAD choosing the steps, 3 runs (173 atoms): 2,593 to 40,782 s each on 16 vCPUs (AMD EPYC, Intel Xeon).", "r²SCAN+rVV10 single point on a slab in our DFT code, with a search for lower electronic states, 2 runs (130 to 173 atoms): 275 to 325 s each on 16 vCPUs (AMD EPYC).", "optB88-vdW single point on a slab in our DFT code, with a search for lower electronic states, 2 runs (130 to 173 atoms): 268 to 271 s each on 16 vCPUs (Intel Xeon).", "RPBE single point on a slab in our DFT code, with a search for lower electronic states, 2 runs (130 to 173 atoms): 129 to 205 s each on 16 vCPUs (Intel Xeon).", "a run of our DFT code that needed more memory (173 atoms): 763 s on 16 vCPUs (AMD EPYC).", "rev-vdW-DF2 single point on a slab in our DFT code, with a search for lower electronic states (173 atoms): 485 s on 32 vCPUs (Intel Xeon).", "rev-vdW-DF2 force constants of an adsorbate by finite differences in our DFT code, 8 runs (173 atoms): 1,712 to 3,173 s each on 16 vCPUs (AMD EPYC, Intel Xeon)."]}